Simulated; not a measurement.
{"formula": "Sm2Zn17", "space_group": "R-3m", "property": "plasma frequency and Fermi velocity", "method": {"name": "r²SCAN", "program": "Our DFT code and BoltzTraP2 26.3.1", "known_error": "In our tests on 28 metals, its plasma frequencies missed the measured ones by 13% in the median and were mostly too high, most of all in the magnets Fe and FeSn, at 1.7 and 2.6 times the measured."}, "notes": ["BoltzTraP2 interpolated the bands from 3984 irreducible k-points. The sums over the Fermi surface are at 300 K, without spin–orbit coupling. The plasma frequency is Drude's, unscreened. All electrons are taken to have one mean free path λ, which isn't calculated. Correlations that make electrons heavier are left out.", "The remaining notes are on the crystal's structure and ground state.", "Sm is calculated as trivalent, with its 4f electrons held in the core, so their moment and levels are left out. Its PAW file is pslibrary's, regenerated with an added f projector that was set by agreement with VASP."], "structure": {"cell": {"a": 8.898, "c": 13.02}, "sites": [["Sm", "6c", 0, 0, 0.3355], ["Zn", "6c", 0, 0, 0.0986], ["Zn", "9d", 0.5, 0, 0.5], ["Zn", "18f", 0.2935, 0, 0], ["Zn", "18h", 0.1629, 0.8371, 0.4871]], "relaxed_in": "r²SCAN", "starting_structure": "a measured one from the Crystallography Open Database"}, "values": {"plasma_frequency_eV": 4.3, "rms_fermi_velocity_1e5_m_per_s": 7.48, "resistivity_times_mean_free_path_1e-16_ohm_m2": 20.5, "lowest_plasma_frequency_eV": 4.23, "highest_plasma_frequency_eV": 4.44, "resistivity_times_mean_free_path_along_best_axis_1e-16_ohm_m2": 19.8, "resistivity_times_mean_free_path_along_worst_axis_1e-16_ohm_m2": 20.9}, "ground_state": {"method": "r²SCAN", "program": "our DFT code", "energy_above_hull_meV_per_atom": 0, "magnetic_order_without_4f_moments": "none"}, "notes_on_the_results": {"notes": ["The plasma frequency is 4.23 eV in the ab plane and 4.44 along c, with a root mean square of 4.30. On their own k-mesh, these sums have 0.20 states per eV and atom at the Fermi level.", "The resistivity times λ is 20.9 × 10⁻¹⁶ Ω m² in the ab plane and 19.8 along c, with a harmonic mean of 20.5."]}, "run_times": {"this_property": ["Our DFT code, r²SCAN single point with band energies, 12 runs (19 atoms, 175 k-points): from 12 s (bands at 44 k-points) to 2.9 min (bands at 1,992 k-points) on 16 vCPUs (AMD EPYC), summing to 13 min.", "BoltzTraP2, band interpolation and Boltzmann transport, 5 runs (19 atoms, 6 bands): from 5 s (44 irreducible k-points) to 22 s (1,572 irreducible k-points) on 4 vCPUs (AMD EPYC), summing to 51 s.", "BoltzTraP2, band interpolation and Boltzmann transport (19 atoms, 6 bands, 3,984 irreducible k-points): 58 s on 32 vCPUs (AMD EPYC).", "Together these used 3.9 vCPU-hours."]}}